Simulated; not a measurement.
{"series": "on hydroxylated rutile SnO₂(110), with 4.7 terminal OH and 4.7 bridging OH per nm²: SnL₂ binds at O–H and loses L as HL", "what_changes": "the ligand L", "about": "These values are gathered from the members' own records, and the series may have further members that aren't given here. A pair of members is compared in the methods that have both. The methods disagree on it if two put it in opposite orders, each by more than any stated margin, and it's otherwise too close to tell if one is within that margin. Signs are counted likewise. A percentage is null where the mean size is within the margin. Agreement between methods doesn't show that they're right.", "quantities": [{"quantity": "the barrier from the lowest earlier minimum on the surface to the saddle, in eV", "methods_and_checks": ["Plane-wave PAW DFT on slabs in the DFT code, with no zero-point terms. A learned potential proposed the structures, r²SCAN+rVV10 converged them, and any other method is a single point on those. This sort of step missed our check against measurements. Against 4 measured apparent activation energies, of silanes with silica's OH and of water with Al–CH₃, with zero-point terms added, r²SCAN+rVV10 was off by 0.27 eV on average (31% of their mean size), and too low in 2. On the same structures the error was 0.26 eV (30%) in HSE06-D3(BJ), 0.28 eV (33%) in rev-vdW-DF2, 0.48 eV (56%) in RPBE. Of 5 differences over 0.3 eV between those cases, r²SCAN+rVV10 had the right sign in 3, and was off by 0.45 eV (55%) on average. One reference was measured in supercritical CO₂, and one is our slope through two measured rates. No barrier of a metal precursor, or on a nitride, was checked. As a rough test of energies, one molecule's ligand exchanges in r²SCAN+rVV10 released this share of a whole cycle's measured heat, which includes the film's condensation: 72% for Al₂O₃. RPBE has no dispersion term, so can put a state that dispersion binds, as it does a large adsorbed molecule, far too high. The methods' agreement is therefore also counted without it."], "members": [{"member": "Cl", "note": "Its own record lists a doubt.", "r²SCAN+rVV10": 0.92, "HSE06-D3(BJ)": 0.98, "rev-vdW-DF2": 0.95, "RPBE": 0.97}, {"member": "dmamp", "note": "Its value was withheld."}, {"member": "hmds", "note": "Its own record lists a doubt. Its largest rise ends at a product far above its lowest.", "HSE06-D3(BJ)": 0.45, "rev-vdW-DF2": 0.26, "RPBE": 0.5}]}, {"quantity": "the largest rise on the whole way from the reactants to the products, any desorption included, in eV", "methods_and_checks": ["Plane-wave PAW DFT on slabs in the DFT code, with no zero-point terms. A learned potential proposed the structures, r²SCAN+rVV10 converged them, and any other method is a single point on those. This sort of step missed our check against measurements. Against 4 measured apparent activation energies, of silanes with silica's OH and of water with Al–CH₃, with zero-point terms added, r²SCAN+rVV10 was off by 0.27 eV on average (31% of their mean size), and too low in 2. On the same structures the error was 0.26 eV (30%) in HSE06-D3(BJ), 0.28 eV (33%) in rev-vdW-DF2, 0.48 eV (56%) in RPBE. Of 5 differences over 0.3 eV between those cases, r²SCAN+rVV10 had the right sign in 3, and was off by 0.45 eV (55%) on average. One reference was measured in supercritical CO₂, and one is our slope through two measured rates. No barrier of a metal precursor, or on a nitride, was checked. As a rough test of energies, one molecule's ligand exchanges in r²SCAN+rVV10 released this share of a whole cycle's measured heat, which includes the film's condensation: 72% for Al₂O₃. RPBE has no dispersion term, so can put a state that dispersion binds, as it does a large adsorbed molecule, far too high. The methods' agreement is therefore also counted without it."], "members": [{"member": "Cl", "note": "Its own record lists a doubt.", "r²SCAN+rVV10": 1.33, "HSE06-D3(BJ)": 1.34, "rev-vdW-DF2": 1.29, "RPBE": 0.97}, {"member": "dmamp", "note": "Its value was withheld."}, {"member": "hmds", "note": "Its own record lists a doubt. Its largest rise ends at a product far above its lowest.", "r²SCAN+rVV10": 0.86, "HSE06-D3(BJ)": 1.04, "rev-vdW-DF2": 0.83, "RPBE": 2.01}], "agreement": {"margin": 0.03, "all methods but RPBE": {"on_each_member's_sign": {"agree": 2, "disagree": 0}, "on_each_pair's_order": {"agree": 1, "disagree": 0}}, "all methods": {"on_each_member's_sign": {"agree": 2, "disagree": 0}, "on_each_pair's_order": {"agree": 0, "disagree": 1}}, "HSE06-D3(BJ) against r²SCAN+rVV10": {"on_each_member's_sign": {"agree": 2, "disagree": 0}, "on_each_pair's_order": {"agree": 1, "disagree": 0}, "mean_difference": 0.095, "mean_absolute_difference_as_percent_of_the_mean_size": 8.7, "mean_absolute_difference_in_changes_between_members_as_percent_of_their_mean_size": 36.2}, "rev-vdW-DF2 against r²SCAN+rVV10": {"on_each_member's_sign": {"agree": 2, "disagree": 0}, "on_each_pair's_order": {"agree": 1, "disagree": 0}, "mean_difference": -0.035, "mean_absolute_difference_as_percent_of_the_mean_size": 3.2, "mean_absolute_difference_in_changes_between_members_as_percent_of_their_mean_size": 2.1}, "RPBE against r²SCAN+rVV10": {"on_each_member's_sign": {"agree": 2, "disagree": 0}, "on_each_pair's_order": {"agree": 0, "disagree": 1}, "mean_difference": 0.395, "mean_absolute_difference_as_percent_of_the_mean_size": 68.9, "mean_absolute_difference_in_changes_between_members_as_percent_of_their_mean_size": 321.3}}}, {"quantity": "the saddle's energy from the gas, in eV", "methods_and_checks": ["Plane-wave PAW DFT on slabs in the DFT code, with no zero-point terms. A learned potential proposed the structures, r²SCAN+rVV10 converged them, and any other method is a single point on those. This sort of step missed our check against measurements. Against 4 measured apparent activation energies, of silanes with silica's OH and of water with Al–CH₃, with zero-point terms added, r²SCAN+rVV10 was off by 0.27 eV on average (31% of their mean size), and too low in 2. On the same structures the error was 0.26 eV (30%) in HSE06-D3(BJ), 0.28 eV (33%) in rev-vdW-DF2, 0.48 eV (56%) in RPBE. Of 5 differences over 0.3 eV between those cases, r²SCAN+rVV10 had the right sign in 3, and was off by 0.45 eV (55%) on average. One reference was measured in supercritical CO₂, and one is our slope through two measured rates. No barrier of a metal precursor, or on a nitride, was checked. As a rough test of energies, one molecule's ligand exchanges in r²SCAN+rVV10 released this share of a whole cycle's measured heat, which includes the film's condensation: 72% for Al₂O₃. RPBE has no dispersion term, so can put a state that dispersion binds, as it does a large adsorbed molecule, far too high. The methods' agreement is therefore also counted without it."], "members": [{"member": "Cl", "note": "Its own record lists a doubt.", "r²SCAN+rVV10": -0.5, "HSE06-D3(BJ)": -0.52, "rev-vdW-DF2": -0.28, "RPBE": 0.59}, {"member": "dmamp", "note": "Its value was withheld."}, {"member": "hmds", "note": "Its own record lists a doubt. Its largest rise ends at a product far above its lowest.", "r²SCAN+rVV10": -0.9, "HSE06-D3(BJ)": -0.89, "rev-vdW-DF2": -0.88, "RPBE": 2.01}], "agreement": {"margin": 0.03, "all methods but RPBE": {"on_each_member's_sign": {"agree": 2, "disagree": 0}, "on_each_pair's_order": {"agree": 1, "disagree": 0}}, "all methods": {"on_each_member's_sign": {"agree": 0, "disagree": 2}, "on_each_pair's_order": {"agree": 0, "disagree": 1}}, "HSE06-D3(BJ) against r²SCAN+rVV10": {"on_each_member's_sign": {"agree": 2, "disagree": 0}, "on_each_pair's_order": {"agree": 1, "disagree": 0}, "mean_difference": -0.005, "mean_absolute_difference_as_percent_of_the_mean_size": 2.1, "mean_absolute_difference_in_changes_between_members_as_percent_of_their_mean_size": 7.5}, "rev-vdW-DF2 against r²SCAN+rVV10": {"on_each_member's_sign": {"agree": 2, "disagree": 0}, "on_each_pair's_order": {"agree": 1, "disagree": 0}, "mean_difference": 0.12, "mean_absolute_difference_as_percent_of_the_mean_size": 17.1, "mean_absolute_difference_in_changes_between_members_as_percent_of_their_mean_size": 50.0}, "RPBE against r²SCAN+rVV10": {"on_each_member's_sign": {"agree": 0, "disagree": 2}, "on_each_pair's_order": {"agree": 0, "disagree": 1}, "mean_difference": 2.0, "mean_absolute_difference_as_percent_of_the_mean_size": 285.7, "mean_absolute_difference_in_changes_between_members_as_percent_of_their_mean_size": 455.0}}}, {"quantity": "the adsorption energy, in eV", "methods_and_checks": ["Plane-wave PAW DFT on slabs in the DFT code, with no zero-point terms. A learned potential proposed the structures, r²SCAN+rVV10 converged them, and any other method is a single point on those. This sort of step missed our check against measurements. Against 4 measured apparent activation energies, of silanes with silica's OH and of water with Al–CH₃, with zero-point terms added, r²SCAN+rVV10 was off by 0.27 eV on average (31% of their mean size), and too low in 2. On the same structures the error was 0.26 eV (30%) in HSE06-D3(BJ), 0.28 eV (33%) in rev-vdW-DF2, 0.48 eV (56%) in RPBE. Of 5 differences over 0.3 eV between those cases, r²SCAN+rVV10 had the right sign in 3, and was off by 0.45 eV (55%) on average. One reference was measured in supercritical CO₂, and one is our slope through two measured rates. No barrier of a metal precursor, or on a nitride, was checked. As a rough test of energies, one molecule's ligand exchanges in r²SCAN+rVV10 released this share of a whole cycle's measured heat, which includes the film's condensation: 72% for Al₂O₃. RPBE has no dispersion term, so can put a state that dispersion binds, as it does a large adsorbed molecule, far too high. The methods' agreement is therefore also counted without it."], "members": [{"member": "Cl", "note": "Its own record lists a doubt. In its adsorbed state a bond of the surface's own has already changed.", "r²SCAN+rVV10": -1.42, "HSE06-D3(BJ)": -1.5, "rev-vdW-DF2": -1.23, "RPBE": -0.38}, {"member": "dmamp", "note": "Its value was withheld."}, {"member": "hmds", "note": "Its own record lists a doubt. Its largest rise ends at a product far above its lowest.", "r²SCAN+rVV10": -1.26, "HSE06-D3(BJ)": -1.34, "rev-vdW-DF2": -1.13, "RPBE": 1.51}], "agreement": {"margin": 0.03, "all methods but RPBE": {"on_each_member's_sign": {"agree": 2, "disagree": 0}, "on_each_pair's_order": {"agree": 1, "disagree": 0}}, "all methods": {"on_each_member's_sign": {"agree": 1, "disagree": 1}, "on_each_pair's_order": {"agree": 1, "disagree": 0}}, "HSE06-D3(BJ) against r²SCAN+rVV10": {"on_each_member's_sign": {"agree": 2, "disagree": 0}, "on_each_pair's_order": {"agree": 1, "disagree": 0}, "mean_difference": -0.08, "mean_absolute_difference_as_percent_of_the_mean_size": 6.0, "mean_absolute_difference_in_changes_between_members_as_percent_of_their_mean_size": 0.0}, "rev-vdW-DF2 against r²SCAN+rVV10": {"on_each_member's_sign": {"agree": 2, "disagree": 0}, "on_each_pair's_order": {"agree": 1, "disagree": 0}, "mean_difference": 0.16, "mean_absolute_difference_as_percent_of_the_mean_size": 11.9, "mean_absolute_difference_in_changes_between_members_as_percent_of_their_mean_size": 37.5}, "RPBE against r²SCAN+rVV10": {"on_each_member's_sign": {"agree": 1, "disagree": 1}, "on_each_pair's_order": {"agree": 1, "disagree": 0}, "mean_difference": 1.91, "mean_absolute_difference_as_percent_of_the_mean_size": 142.2, "mean_absolute_difference_in_changes_between_members_as_percent_of_their_mean_size": 1081.3}}}, {"quantity": "the reaction energy, in eV", "methods_and_checks": ["Plane-wave PAW DFT on slabs in the DFT code, with no zero-point terms. A learned potential proposed the structures, r²SCAN+rVV10 converged them, and any other method is a single point on those. This sort of step missed our check against measurements. Against 4 measured apparent activation energies, of silanes with silica's OH and of water with Al–CH₃, with zero-point terms added, r²SCAN+rVV10 was off by 0.27 eV on average (31% of their mean size), and too low in 2. On the same structures the error was 0.26 eV (30%) in HSE06-D3(BJ), 0.28 eV (33%) in rev-vdW-DF2, 0.48 eV (56%) in RPBE. Of 5 differences over 0.3 eV between those cases, r²SCAN+rVV10 had the right sign in 3, and was off by 0.45 eV (55%) on average. One reference was measured in supercritical CO₂, and one is our slope through two measured rates. No barrier of a metal precursor, or on a nitride, was checked. As a rough test of energies, one molecule's ligand exchanges in r²SCAN+rVV10 released this share of a whole cycle's measured heat, which includes the film's condensation: 72% for Al₂O₃. RPBE has no dispersion term, so can put a state that dispersion binds, as it does a large adsorbed molecule, far too high. The methods' agreement is therefore also counted without it."], "members": [{"member": "Cl", "note": "Its own record lists a doubt.", "r²SCAN+rVV10": -0.55, "HSE06-D3(BJ)": -0.57, "rev-vdW-DF2": -0.38, "RPBE": 0.17}, {"member": "dmamp", "note": "Its own record lists a doubt.", "r²SCAN+rVV10": -1.0, "HSE06-D3(BJ)": -1.14, "rev-vdW-DF2": -0.84, "RPBE": -0.29}, {"member": "hmds", "note": "Its own record lists a doubt. Its largest rise ends at a product far above its lowest.", "r²SCAN+rVV10": -1.69, "HSE06-D3(BJ)": -1.68, "rev-vdW-DF2": -1.47, "RPBE": -0.68}], "agreement": {"margin": 0.03, "all methods but RPBE": {"on_each_member's_sign": {"agree": 3, "disagree": 0}, "on_each_pair's_order": {"agree": 3, "disagree": 0}}, "all methods": {"on_each_member's_sign": {"agree": 2, "disagree": 1}, "on_each_pair's_order": {"agree": 3, "disagree": 0}}, "HSE06-D3(BJ) against r²SCAN+rVV10": {"on_each_member's_sign": {"agree": 3, "disagree": 0}, "on_each_pair's_order": {"agree": 3, "disagree": 0}, "mean_difference": -0.05, "mean_absolute_difference_as_percent_of_the_mean_size": 5.2, "mean_absolute_difference_in_changes_between_members_as_percent_of_their_mean_size": 13.2}, "rev-vdW-DF2 against r²SCAN+rVV10": {"on_each_member's_sign": {"agree": 3, "disagree": 0}, "on_each_pair's_order": {"agree": 3, "disagree": 0}, "mean_difference": 0.183, "mean_absolute_difference_as_percent_of_the_mean_size": 17.0, "mean_absolute_difference_in_changes_between_members_as_percent_of_their_mean_size": 5.3}, "RPBE against r²SCAN+rVV10": {"on_each_member's_sign": {"agree": 2, "disagree": 1}, "on_each_pair's_order": {"agree": 3, "disagree": 0}, "mean_difference": 0.813, "mean_absolute_difference_as_percent_of_the_mean_size": 75.3, "mean_absolute_difference_in_changes_between_members_as_percent_of_their_mean_size": 26.3}}}]}